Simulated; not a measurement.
{"what": "The passage of one Ti atom through graphene with a divacancy.", "series": ["Metals through graphene with a divacancy (the metal changes)", "Ti through openings in graphene (the opening changes)", "Ti through sheets with a divacancy (the sheet changes)"], "method": "Plane-wave PAW DFT in our DFT code, with a smooth cutoff about 390 eV, Gaussian smearing of 0.05 eV, a dipole correction and a search for lower electronic states at each minimum and top. Structures, and every value that names no other method, are from r²SCAN+rVV10 on a shifted 2×2 k-mesh, at its own lattice constant. The values of HSE06+rVV10, rev-vdW-DF2, RPBE are single points at those structures, and not their own minima or saddles. HSE06's rVV10 has our DFT code's own fitted damping. RPBE has no dispersion. VASP 6.6.1 repeated r²SCAN+rVV10's single points with its own PAW datasets, at 600 eV. Each value under energies includes the change that r²SCAN+rVV10 gave on a shifted 4×4 k-mesh. The periodic cell is neutral, with one guest, and the sheet free-standing, with no substrate, metal film or field. Energies are static, with no zero-point or thermal terms, and with collinear spin and no spin–orbit coupling.", "search": "The learned potential PET-MAD-S 1.6 proposed the structures: it dropped the atom on up to ten spots of each face (or of one, where they're alike) and put it at 16 random places in the sheet, all within 2.5 Å of the defect's middle, and relaxed 14 ways through, of which 1 had its minima relaxed in DFT. The minima and tops given here were then relaxed in r²SCAN+rVV10, with every atom free and the cell fixed, the tops by a climbing elastic band. The atom was also dropped into the widest channel in r²SCAN+rVV10 itself. The path is the lowest over all those hops, which may be joined through copies by symmetry. Hops that looked far lower than the highest weren't climbed. No path was tried on which the atom stays behind in place of one of the sheet's, so a lower route may exist.", "lab_check": "The barriers are unchecked, as we found no measured one for a metal's passage through a known opening. Against related measurements, mostly on supported sheets or bulk crystals, r²SCAN+rVV10 missed two of our marks. Taking a top under the free atom's energy plus 0.3 eV as passable, it gave 4 of 5 reported outcomes (3 of them inferred with DFT's help), but not the only one that was blocked, Au at bilayer silica. For K on graphene it gave a binding 46% (0.46 eV) stronger, and a height just over 7% lower, than those on graphite, against marks of 25% and 7%. It met our marks on 6 bond lengths in graphene's holes (1.2% off on average; 4 are EXAFS fits of N-doped carbon powders) and on adatoms' sites and magnetism (5 of 6 right, but not Co's site).", "known_errors": "The search can miss a lower path or minimum. A second one, with other random starts and twice the effort, moved 5 of 58 random cases' barriers by over 0.1 eV: one down by 0.4 eV (53%), and four up by 8 to 14%. Another learned potential led DFT to a barrier over 0.1 eV lower in 2 of 27 (by 4 to 5%), and to such a deeper minimum in 1 of 28 (by 7% of its binding). Cells about twice as large moved 10 barriers by 0.05 eV on average (1.5% of their mean, but 45% of the smallest), and their binding energies by up to 7%, though the cases that depend most on the k-mesh weren't among them. In 4 cases VASP, on the same structures, differed by up to 0.02 eV in the barrier (at most 8%) and up to 0.13 eV in the binding energy (29% of that one).", "definitions": "A minimum counts if the guest has pulled none of the sheet's atoms from its place and lies within 3.3 Å of the defect's axis, or else only where no other was found. A landing is the lowest such one that an atom dropped from that side relaxed into, which can lie within the sheet, or at which the proposed paths stopped at over 0.5 Å from the middle on that side, if the way from there has the same top. A barrier is the path's top over that landing, so it leaves out the energy to get away again afterwards. The binding energy is the free atom's and the empty sheet's, less that of the deepest minimum that counts, which needn't lie on the path. A height is over the sheet's middle plane, as that lies about the atom. The solid metal is hcp Ti.", "empty_sheet": {"cell": "C70", "unstrained_lattice_constant_A": 2.455, "faces_are_alike": true, "widest_straight_channel_radius_to_the_nuclei_A": 1.77, "buckling_A": 0.01, "cell_moment_muB": {"r²SCAN+rVV10": 0.0, "HSE06+rVV10": 0.0, "rev-vdW-DF2": 0.0, "RPBE": 0.0, "r²SCAN+rVV10 in VASP": 0.0}, "work_function_of_the_upper_face_eV": 4.47, "about": "This is the lowest form that was found from starts near the plain cut. One whose atoms have hopped to other sites could be lower.", "largest_move_as_the_opening_relaxed_A": 0.34}, "free_atom_moment_muB": {"r²SCAN+rVV10": 4.0, "HSE06+rVV10": 2.0, "rev-vdW-DF2": 3.47, "RPBE": 3.67, "r²SCAN+rVV10 in VASP": 4.0}, "outcome": "In r²SCAN+rVV10 the opening holds the atom 5.7 eV more tightly than the perfect sheet does, so getting away costs more than passing.", "energies": {"barrier_from_above_eV": {"r²SCAN+rVV10": 1.25, "HSE06+rVV10": 1.17, "rev-vdW-DF2": 1.31, "RPBE": 1.25, "r²SCAN+rVV10 in VASP": 1.25}, "binding_energy_eV": {"r²SCAN+rVV10": 7.18, "HSE06+rVV10": 7.09, "rev-vdW-DF2": 7.05, "RPBE": 6.11, "r²SCAN+rVV10 in VASP": 7.19}, "top_over_the_free_atom_eV": {"r²SCAN+rVV10": -5.93, "HSE06+rVV10": -5.92, "rev-vdW-DF2": -5.75, "RPBE": -4.86, "r²SCAN+rVV10 in VASP": -5.93}, "deepest_minimum_over_the_solid_metal_eV": {"r²SCAN+rVV10": -2.31}, "top_over_the_solid_metal_eV": {"r²SCAN+rVV10": -1.05}, "deepest_minimum_over_an_adatom_on_the_perfect_sheet_eV": {"r²SCAN+rVV10": -5.68, "HSE06+rVV10": -5.75, "rev-vdW-DF2": -5.29, "RPBE": -4.98}, "top_over_an_adatom_on_the_perfect_sheet_eV": {"r²SCAN+rVV10": -4.43, "HSE06+rVV10": -4.58, "rev-vdW-DF2": -3.98, "RPBE": -3.73}}, "agreement": {"barrier_from_above": "The 4 functionals span 0.14 eV (11% of r²SCAN+rVV10's value), and agree on the sign.", "binding_energy": "The 4 functionals span 1.07 eV (15% of r²SCAN+rVV10's value), and agree on the sign.", "top_over_the_free_atom": "The 4 functionals span 1.07 eV (18% of r²SCAN+rVV10's value), and agree on the sign."}, "rates": {"about": "log₁₀ of the passages a second of an atom at the upper landing, by Arrhenius's law with an assumed, and not calculated, attempt frequency of 10¹³ per second. It leaves out getting away on the far side, and the atom's leaving by easier ways.", "at_100_C": {"r²SCAN+rVV10": -3.9, "HSE06+rVV10": -2.8, "rev-vdW-DF2": -4.7, "RPBE": -3.9, "spread_in_decades": 1.9}, "at_400_C": {"r²SCAN+rVV10": 3.6, "HSE06+rVV10": 4.2, "rev-vdW-DF2": 3.2, "RPBE": 3.6, "spread_in_decades": 1.0}}, "landing_from_above": {"height_A": 0.86, "nearest_neighbours_A": {"C": [2.06, 2.06, 2.06, 2.06]}, "guest_hirshfeld_moment_muB": 0.0, "guest_bader_charge_e": 1.76, "sheet_bonds_opened": ["C–C from 1.81 to 2.59 Å", "C–C from 1.81 to 2.59 Å"], "largest_move_of_a_sheet_atom_A": 0.48, "cell_moment_muB": {"r²SCAN+rVV10": 0.0, "HSE06+rVV10": 0.0, "rev-vdW-DF2": 0.0, "RPBE": 0.0, "r²SCAN+rVV10 in VASP": 0.0}, "work_function_of_the_upper_face_eV": 3.89}, "top_of_the_path": {"height_A": 0.12, "nearest_neighbours_A": {"C": [1.92, 1.92, 2.1, 2.1, 2.38, 2.38]}, "guest_hirshfeld_moment_muB": 0.0, "guest_bader_charge_e": 1.94, "sheet_bonds_opened": ["C–C from 1.81 to 2.72 Å", "C–C from 1.81 to 2.72 Å"], "largest_move_of_a_sheet_atom_A": 0.74, "cell_moment_muB": {"r²SCAN+rVV10": 0.0, "HSE06+rVV10": 0.0, "rev-vdW-DF2": 0.0, "RPBE": 0.0, "r²SCAN+rVV10 in VASP": 0.0}, "work_function_of_the_upper_face_eV": 4.26, "energy_of_bending_the_sheet_alone_eV": 3.31}, "path": {"about": "From above to below, in r²SCAN+rVV10, without the finer mesh. Energies count from the landing from above, and the images' include the smearing's entropy.", "steps": [{"minimum_eV": 0.0, "height_A": 0.86, "nearest_neighbours_A": {"C": [2.06, 2.06, 2.06, 2.06]}}, {"hop": "climbed", "top_eV": 1.25, "images_height_A": [0.86, 0.81, 0.12, -0.74, -0.86], "images_eV": [0.0, 0.03, 1.25, 0.08, 0.0], "images_cell_moment_muB": [0, 0, 0, 0, 0]}, {"minimum_eV": 0.0, "height_A": -0.86, "nearest_neighbours_A": {"C": [2.06, 2.06, 2.06, 2.06]}}], "crosses_this_far_from_the_axis_A": 0.2}, "structures": {"about": "Cartesian positions in Å, from r²SCAN+rVV10, of the guest and of 24 of the sheet's atoms about its way.", "cell": [[14.728, 0.0, 0.0], [-7.364, 12.755, 0.0], [0.0, 0.0, 14.0]], "empty": ["C -1.94 2.46 0.00", "C -0.87 1.54 0.00", "C -1.89 3.87 0.00", "C 1.89 -3.87 0.01", "C 0.87 -1.54 0.00", "C 1.94 -2.46 0.00", "C 1.77 0.02 0.00", "C 3.10 -0.45 0.00", "C 0.43 2.20 0.00", "C 1.69 1.48 0.00", "C 0.53 3.72 0.00", "C 3.20 -1.84 0.01", "C 4.29 0.30 0.00", "C 2.95 2.32 0.00", "C -4.29 -0.30 0.00", "C -4.23 -1.71 0.00", "C -2.95 -2.32 0.00", "C -3.10 0.45 0.00", "C -1.77 -0.02 0.00", "C -3.20 1.84 0.00", "C -0.53 -3.72 0.00", "C 0.64 -4.52 0.00", "C -1.69 -1.48 0.00", "C -0.43 -2.20 0.00"], "landing_from_above": ["Ti 0.00 0.00 1.01", "C -1.80 2.48 0.13", "C -0.56 1.82 0.23", "C -1.83 3.90 0.03", "C 1.83 -3.90 0.03", "C 0.56 -1.82 0.23", "C 1.80 -2.48 0.13", "C 1.86 0.43 0.22", "C 3.04 -0.32 0.12", "C 0.63 2.54 0.12", "C 1.88 1.81 0.12", "C 0.63 3.94 0.00", "C 3.04 -1.76 0.11", "C 4.29 0.37 0.03", "C 3.10 2.51 0.00", "C -4.29 -0.37 0.04", "C -4.31 -1.78 0.00", "C -3.10 -2.51 0.02", "C -3.04 0.32 0.14", "C -1.86 -0.43 0.24", "C -3.04 1.76 0.12", "C -0.63 -3.94 0.01", "C 0.61 -4.62 -0.01", "C -1.89 -1.81 0.14", "C -0.63 -2.54 0.13"], "top_of_the_path": ["Ti -0.12 -0.20 0.28", "C -1.81 2.46 -0.10", "C -0.57 1.79 -0.23", "C -1.83 3.89 -0.14", "C 1.87 -3.94 0.17", "C 0.69 -1.91 0.62", "C 1.88 -2.54 0.29", "C 1.83 0.41 -0.23", "C 3.03 -0.33 -0.10", "C 0.62 2.53 -0.27", "C 1.88 1.80 -0.27", "C 0.63 3.93 -0.21", "C 3.06 -1.77 0.06", "C 4.28 0.36 -0.14", "C 3.09 2.51 -0.21", "C -4.35 -0.35 0.17", "C -4.32 -1.77 0.18", "C -3.09 -2.49 0.28", "C -3.14 0.36 0.30", "C -2.00 -0.36 0.62", "C -3.06 1.77 0.07", "C -0.61 -3.92 0.27", "C 0.62 -4.62 0.18", "C -1.89 -1.76 0.52", "C -0.58 -2.52 0.52"]}, "run_times": ["relaxation with r²SCAN+rVV10 in our DFT code (2 atoms): 4 s on 8 vCPUs (AMD EPYC).", "starting structures, relaxed by the learned potential PET-MAD-S 1.6 (70 atoms): 71 s on 4 vCPUs (AMD EPYC).", "r²SCAN+rVV10 relaxations in our DFT code, with searches for lower electronic states, 21 runs (70 to 71 atoms): 85 to 228 s each on 16 vCPUs (AMD EPYC).", "a search for resting places and paths, by the learned potential PET-MAD-S 1.6 (71 atoms): 902 s on 8 vCPUs (AMD EPYC).", "r²SCAN+rVV10 climbing elastic band in our DFT code, with a search for lower electronic states at its top, 2 runs (71 atoms): 418 to 449 s each on 16 vCPUs (AMD EPYC).", "single points in our DFT code, with searches for lower electronic states, by r²SCAN+rVV10, rev-vdW-DF2, RPBE, 4 runs (1 to 71 atoms): 244 to 428 s each on 16 vCPUs (AMD EPYC).", "HSE06+rVV10 single point in our DFT code, started from r²SCAN+rVV10's, with searches for lower electronic states, 4 runs (1 to 71 atoms): 14 to 30 s each on one H200.", "single points in our DFT code, with searches for lower electronic states, by r²SCAN+rVV10 (70 atoms): 207 s on 16 vCPUs (AMD EPYC).", "r²SCAN+rVV10 single points of the free atom in our DFT code, from 2 starts of its spin, with searches for lower electronic states (1 atoms): 82 s on 8 vCPUs (AMD EPYC 9755).", "rev-vdW-DF2 single points of the free atom in our DFT code, from 2 starts of its spin, with searches for lower electronic states (1 atoms): 89 s on 8 vCPUs (AMD EPYC 9755).", "RPBE single points of the free atom in our DFT code, from 2 starts of its spin, with searches for lower electronic states (1 atoms): 141 s on 8 vCPUs (AMD EPYC 9755).", "HSE06+rVV10 single points of the free atom in our DFT code, from 2 starts of its spin, with searches for lower electronic states (1 atoms): 354 s on 8 vCPUs (AMD EPYC 9755).", "r²SCAN+rVV10 relaxation of the solid metal in our DFT code (2 atoms): 17 s on 8 vCPUs (AMD EPYC)."]}